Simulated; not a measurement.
{"formula": "Ca3GeS4", "space_group": "Pmm2", "property": "elastic stiffness", "method": {"name": "r²SCAN, from the stresses under strains of about 1% with the atoms relaxed, at 0 K", "program": "dft", "known_error": "In our tests of r²SCAN on semiconductors and insulators without moments, the bulk modulus was typically 6% from the measured one (167 crystals), and the shear modulus 4%, mostly too high (57)."}, "notes": ["The constants are the independent ones, in Voigt's notation, with x along a and y in the plane of a and b.", "The first three moduli are a polycrystal's, as Hill's means of Reuss's and Voigt's bounds, and they give the sound speeds and the Debye temperature. The hydrostatic bulk modulus is a single crystal's, in the limit of zero pressure. The minimum conductivity is Cahill's estimate of what vibrations alone would carry in the same solid fully disordered, at high temperature, and isn't the crystal's.", "An elastically stable crystal can still have unstable vibrations.", "The remaining notes are on the crystal's structure and ground state.", "The gap in r²SCAN is typically 20 to 30% too narrow, by our tests."], "values": {"bulk_modulus_GPa": 58.1, "shear_modulus_GPa": 37.4, "young_modulus_GPa": 92.4, "poisson_ratio": 0.23, "elastically_stable": true, "elastic_constants_GPa": {"C11": 114, "C12": 21.9, "C13": 44.8, "C22": 132, "C23": 19.8, "C33": 104, "C44": 26.4, "C55": 51.5, "C66": 29.7}, "density_g_per_cm3": 2.94, "hydrostatic_bulk_modulus_GPa": 58.0, "bulk_modulus_bounds_GPa": [58.0, 58.2], "shear_modulus_bounds_GPa": [35.7, 39.1], "universal_anisotropy_index": 0.48, "bulk_over_shear_modulus": 1.55, "young_moduli_along_x_y_z_GPa": [93.8, 126, 85.3], "linear_compressibilities_along_x_y_z_per_TPa": [5.16, 5.77, 6.31], "longitudinal_sound_speed_km_per_s": 6.06, "transverse_sound_speed_km_per_s": 3.57, "mean_sound_speed_km_per_s": 3.95, "debye_temperature_K": 416, "minimum_lattice_thermal_conductivity_W_per_m_K": 0.92}, "structure": {"cell": {"a": 3.962, "b": 11.329, "c": 4.04}, "sites": [["Ca", "1a", 0, 0, 0], ["Ca", "2h", 0.5, 0.2525, 0.4954], ["Ge", "1b", 0, 0.5, 0.0275], ["S", "1c", 0.5, 0, 0.4998], ["S", "1d", 0.5, 0.5, 0.415], ["S", "2g", 0, 0.2529, 0.9978]], "relaxed_in": "r²SCAN", "starting_structure": "a calculated one from the Open Quantum Materials Database"}, "ground_state": {"method": "r²SCAN", "program": "dft", "energy_above_hull_meV_per_atom": 61, "magnetic_order": "none"}, "run_times": {"this_property": ["r²SCAN relaxation in a fixed cell for the elastic constants, 6 runs (8 atoms, 100 k-points): from 11 s (4 steps) to 13 s (6 steps) on 16 vCPUs (AMD EPYC), summing to 72 s.", "r²SCAN relaxation in a fixed cell for the elastic constants (8 atoms, 100 k-points, 3 steps): 21 s on 4 vCPUs (AMD EPYC).", "Together these used 21 vCPU-minutes."]}}